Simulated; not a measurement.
{"material": "amorphous Si₈₃Mg₁₀Sr₇ oxide", "family": "silicate glasses and oxynitrides", "design": {"base": "Si", "second": "Mg", "second_percent": 10, "third": "Sr", "third_percent": 7, "fourth": null, "fourth_percent": 0, "nitrogen": 0}, "nominal_atomic_percent": {"Mg": 3.53, "O": 64.66, "Si": 29.33, "Sr": 2.47}, "method": "One cell of this glass, which learned potentials quenched from the melt and DFT then relaxed. One cell's values scatter about the glass's. Springs kept the hot anions from pairing. So fast a quench leaves more disorder than a real glass has, and the composition may really crystallise or unmix. VASP then calculated the cells in r²SCAN+rVV10 at one k-point, without spin. A cell counts as relaxed if no force is over 0.15 eV/Å. A learned potential proposes how the ions follow a strain or a field, and directions in which it slides are pinned. That can leave one cell's modulus a fifth too high. The moduli are Voigt's averages, an upper bound. Neighbours are counted within 1.32 times the cation's usual distance to its three nearest anions, and their means are over the cations. The mean bond length averages each kind of bond's median. The formation energy is from the elements' crystals and molecules, whose runs had their own cutoff and k-meshes, with no correction. The electrons' responses are plain r²SCAN's. The spectrum is of independent electrons on a finer mesh, with the empty bands raised by HSE06's shift. Tauc's line is fitted where α is 30,000 to 200,000 per cm, and no gap is given where it ends well below the cells' lowest transitions. The index is at 633 nm, from ε∞ in a finite field, with that spectrum's dispersion.", "check_against_measurements": {"summary": "Against measurements on dense films and bulk glasses of oxides and oxynitrides, this method's mean error, and its root-mean-square error in a change, were: density 1% low and 5% (45 cases); Young's modulus 18% low and 21% (29 cases); index 1% high and 3% (34 cases); dielectric constant κ 3% low and 37% (76 cases); Tauc gap 13% low and 23% (31 cases, and 1 with no value). Over amorphous materials of all sorts, they were 1% high and 2% for 50 bond lengths, and 1% high and 13% for 53 coordination numbers. No formation energy or thermal conductivity was compared.", "properties": {"density": {"bar": "met", "least_change_taken_as_resolved": "12%"}, "Young's modulus": {"bar": "missed, with an error in a change of 21% (23% among films), against a bar of 11% and 64% for predicting no change", "least_change_taken_as_resolved": "26%"}, "refractive index": {"bar": "missed, with an error in a change of 4.1% among films, against a bar of 3.5% and 19% for predicting no change", "least_change_taken_as_resolved": "7%"}, "dielectric constant κ": {"bar": "missed, with an error in a change of 37% (45% among films), against a bar of 15% and 90% for predicting no change", "least_change_taken_as_resolved": "57%"}, "Tauc gap": {"bar": "missed, with an error in a change of 23%, against a bar of 9% and 39% for predicting no change", "least_change_taken_as_resolved": "26%"}, "mean bond length": {"bar": "missed, with an error in a change of 2.7% among films, against a bar of 2% and 22% for predicting no change", "least_change_taken_as_resolved": "4%"}, "mean coordination number": {"bar": "missed, with an error in a change of 13% (15% among films), against a bar of 10% and 69% for predicting no change", "least_change_taken_as_resolved": "17%"}}}, "atoms_in_the_cell": {"Mg": 3, "O": 64, "Si": 29, "Sr": 3}, "density_g_per_cm3": 2.476, "youngs_modulus_gpa": 83.474, "mean_coordination": 4.457, "mean_bond_length_angstrom": 1.826, "formation_energy_ev_per_atom": -2.988, "static_dielectric_constant": 4.729, "refractive_index": 1.501, "tauc_gap_ev": 6.844, "bulk_modulus_gpa": 54.19, "shear_modulus_gpa": 33.57, "electronic_dielectric_constant": 2.225, "hse06_gap_between_levels_at_gamma_ev": 5.389, "failures": [], "structure_from_the_learned_potential": {"cubic_cell_side_angstrom": 11.39, "positions_angstrom": {"Mg": [[7.272, 3.265, 2.759], [11.331, 5.516, 5.376], [1.968, 3.092, 10.432]], "O": [[1.588, 4.509, 8.681], [1.763, 4.845, 4.707], [6.439, 10.09, 7.554], [7.527, 4.698, 1.505], [9.565, 9.869, 1.17], [1.815, 0.382, 2.956], [11.021, 0.621, 1.698], [7.064, 0.719, 2.331], [3.805, 3.226, 4.444], [0.63, 1.121, 9.506], [9.053, 5.621, 6.156], [4.463, 9.589, 0.531], [7.468, 0.931, 6.665], [9.97, 8.032, 10.807], [3.013, 9.894, 4.31], [10.357, 2.884, 10.533], [8.252, 7.391, 1.317], [0.65, 6.288, 6.956], [7.7, 10.096, 5.242], [0.957, 4.326, 0.1], [5.784, 6.639, 1.303], [3.483, 4.624, 6.779], [10.127, 4.282, 4.348], [3.924, 4.806, 2.227], [2.646, 6.987, 8.348], [2.571, 2.679, 2.151], [10.368, 4.288, 1.665], [7.28, 6.108, 10.625], [9.73, 0.384, 10.702], [0.504, 10.469, 11.173], [7.086, 6.313, 7.974], [7.231, 7.531, 4.606], [10.771, 7.746, 1.982], [5.591, 10.847, 9.897], [9.003, 2.39, 2.942], [0.404, 7.025, 4.207], [3.366, 7.259, 1.843], [2.187, 9.45, 1.723], [4.265, 8.971, 8.764], [4.913, 7.965, 6.029], [9.56, 6.629, 8.561], [2.041, 2.783, 6.553], [5.297, 2.584, 2.417], [6.717, 8.429, 9.516], [5.294, 11.118, 5.462], [9.892, 0.72, 5.658], [0.331, 2.639, 2.987], [9.611, 1.457, 8.298], [4.878, 0.825, 0.577], [8.691, 8.115, 6.678], [1.579, 1.49, 0.382], [3.302, 2.76, 9.072], [2.869, 7.922, 10.807], [9.947, 5.424, 10.856], [0.485, 6.69, 9.655], [0.457, 9.613, 3.634], [4.898, 6.557, 9.587], [9.561, 8.661, 4.173], [8.946, 3.101, 6.471], [5.403, 9.105, 3.682], [4.873, 6.536, 3.867], [7.386, 4.137, 4.494], [4.521, 0.113, 3.001], [2.965, 11.166, 10.375]], "Si": [[5.626, 7.784, 4.648], [4.608, 6.284, 2.299], [1.266, 6.092, 8.39], [7.289, 6.104, 0.877], [4.466, 10.98, 11.037], [10.25, 3.317, 2.983], [5.552, 0.952, 2.064], [10.376, 1.483, 9.688], [4.596, 10.415, 4.175], [10.522, 11.029, 0.513], [3.243, 8.576, 0.863], [10.298, 6.704, 9.96], [8.3, 8.584, 5.192], [1.887, 10.196, 3.145], [3.68, 7.616, 9.416], [2.715, 3.573, 7.862], [3.879, 3.265, 2.83], [9.051, 1.489, 6.726], [6.502, 6.815, 9.42], [1.465, 0.276, 10.659], [1.202, 1.58, 2.056], [5.772, 9.591, 8.898], [9.57, 8.228, 0.966], [11.0, 8.225, 3.542], [8.544, 6.636, 7.331], [6.718, 10.968, 6.25], [8.688, 4.209, 5.337], [10.746, 4.167, 0.068], [2.735, 3.836, 5.487]], "Sr": [[9.169, 0.087, 3.498], [1.334, 5.421, 2.276], [2.733, 7.152, 5.767]]}}, "structure_relaxed_by_dft": {"cubic_cell_side_angstrom": 11.34, "positions_angstrom": {"Mg": [[7.28, 3.133, 2.701], [11.238, 5.583, 5.384], [2.503, 3.044, 11.082]], "O": [[1.333, 4.678, 8.507], [1.68, 4.82, 4.791], [6.469, 10.089, 7.564], [7.566, 4.592, 1.476], [9.43, 9.848, 1.17], [1.878, 0.38, 2.91], [10.957, 0.578, 1.727], [7.041, 0.896, 2.228], [3.538, 3.053, 4.445], [0.553, 0.913, 9.325], [9.047, 5.581, 6.091], [4.452, 9.559, 0.552], [7.435, 0.962, 6.541], [9.774, 8.037, 10.72], [3.022, 9.793, 4.245], [10.446, 2.9, 10.369], [8.171, 7.327, 1.349], [0.584, 6.592, 6.849], [7.658, 10.02, 5.228], [1.129, 4.339, 0.11], [5.743, 6.469, 1.3], [3.403, 4.528, 6.831], [10.115, 4.339, 4.236], [3.8, 4.79, 2.33], [2.666, 6.999, 8.255], [2.598, 2.643, 1.911], [10.408, 4.152, 1.572], [7.281, 6.036, 10.573], [9.654, 0.46, 10.685], [0.439, 10.369, 11.129], [7.056, 6.279, 7.908], [7.236, 7.446, 4.638], [10.701, 7.747, 1.923], [5.598, 10.816, 9.899], [9.038, 2.34, 3.016], [0.434, 7.018, 4.121], [3.375, 7.242, 1.878], [2.145, 9.385, 1.682], [4.293, 8.945, 8.755], [4.91, 7.988, 6.014], [9.519, 6.46, 8.537], [1.875, 2.748, 6.684], [5.208, 2.602, 2.464], [6.729, 8.376, 9.5], [5.261, 11.039, 5.44], [9.887, 0.603, 5.644], [0.412, 2.602, 2.995], [9.498, 1.46, 8.238], [4.761, 0.881, 0.56], [8.718, 8.065, 6.682], [1.476, 1.398, 0.328], [3.102, 2.941, 9.265], [2.894, 7.848, 10.761], [10.104, 5.462, 10.849], [0.478, 6.961, 9.547], [0.435, 9.616, 3.59], [4.896, 6.5, 9.538], [9.525, 8.615, 4.15], [9.001, 3.056, 6.311], [5.442, 9.03, 3.639], [4.877, 6.479, 3.895], [7.352, 4.114, 4.409], [4.566, 0.072, 2.966], [2.926, 11.08, 10.306]], "Si": [[5.638, 7.733, 4.652], [4.577, 6.226, 2.336], [1.189, 6.272, 8.275], [7.274, 6.001, 0.876], [4.419, 10.935, 10.987], [10.272, 3.285, 2.946], [5.494, 1.005, 2.027], [10.342, 1.468, 9.585], [4.603, 10.322, 4.14], [10.426, 10.979, 0.503], [3.238, 8.525, 0.856], [10.272, 6.74, 9.908], [8.295, 8.525, 5.202], [1.888, 10.141, 3.104], [3.69, 7.573, 9.353], [2.494, 3.633, 7.982], [3.764, 3.226, 2.86], [9.04, 1.458, 6.646], [6.501, 6.759, 9.374], [1.395, 0.205, 10.523], [1.138, 1.495, 2.003], [5.799, 9.56, 8.896], [9.451, 8.206, 0.948], [10.954, 8.216, 3.484], [8.535, 6.567, 7.293], [6.689, 10.922, 6.223], [8.679, 4.189, 5.219], [10.878, 4.134, 11.325], [2.594, 3.751, 5.58]], "Sr": [[9.098, 0.045, 3.496], [1.257, 5.47, 2.305], [2.729, 7.15, 5.692]]}}, "run_times": ["melt and quench on the learned potential PET-MAD-S 1.6 (with VASP's single points, to correct its pressure), 6 runs (99 atoms): 6,305 to 6,768 s each on 4 vCPUs (AMD EPYC).", "r²SCAN+rVV10 relaxation in VASP, 6 runs (99 atoms): 250 to 1,508 s each on 16 vCPUs (AMD EPYC, Intel Xeon).", "r²SCAN response to a field in VASP, 4 runs (99 atoms): 1,379 to 2,294 s each on 16 vCPUs (AMD EPYC).", "r²SCAN response to a field in VASP (again, by damped steps, as the Born charges had missed their sum rule), 2 runs (99 atoms): 2,417 to 2,429 s each on 16 vCPUs (AMD EPYC).", "r²SCAN+rVV10 force constants in VASP, 4 runs (99 atoms): 551 to 899 s each on 16 vCPUs (AMD EPYC).", "r²SCAN+rVV10 elastic constants in VASP, 6 runs (99 atoms): 697 to 1,144 s each on 16 vCPUs (AMD EPYC, Intel Xeon).", "HSE06 levels in VASP, 4 runs (99 atoms): 133 to 307 s each on 16 vCPUs (AMD EPYC).", "r²SCAN optical spectrum in VASP, 4 runs (99 atoms): 466 to 853 s each on 16 vCPUs (AMD EPYC)."]}